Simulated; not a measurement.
{"formula": "Sc2GaVO6", "space_group": "R3", "property": "lattice thermal conductivity", "of": {"temperature_K": 300}, "method": {"name": "the phonons' Boltzmann equation with three-phonon, four-phonon and isotope scattering but none by spins, and wave-like tunnelling between branches, on forces from r²SCAN+U", "program": "The DFT code, phono3py 4.13 and FourPhonon 1.3, with our own scripts for the force constants", "known_error": "Our test against measurement left out runs that failed such a check."}, "notes": ["The crystal is taken as perfectly ordered, and any mixing of its elements on one kind of site, as in a solid solution, would usually lower the conductivity, and greatly if their masses differ widely.", "An element's sites are numbered in the order in which the structure lists them.", "Wavevectors q are in the reciprocal axes of the conventional cell.", "The remaining notes are on the crystal's structure and ground state.", "In our tests on oxides, the gap in r²SCAN with a U missed measured ones by 0.5 eV on average, and was about as often too wide as too narrow.", "r²SCAN+U can choose the wrong magnetic order, or give one to a crystal that really has none."], "caution": "Some of these results are doubtful; see the notes after them.", "values": {"conductivity_W_per_m_K": null}, "structure": {"cell": {"a": 5.184, "c": 13.832}, "sites": [["Sc", "3a", 0, 0, 0], ["Sc", "3a", 0, 0, 0.4965], ["Ga", "3a", 0, 0, 0.2111], ["V", "3a", 0, 0, 0.7082], ["O", "9b", 0.0447, 0.3528, 0.2752], ["O", "9b", 0.0463, 0.6887, 0.7763]], "relaxed_in": "r²SCAN+U (U = 1 eV on V)", "starting_structure": "a calculated one from the Alexandria database"}, "ground_state": {"method": "r²SCAN+U", "program": "dft", "energy_above_hull_meV_per_atom": 52, "magnetic_order": "antiferromagnetic"}, "notes_on_the_results": {"notes": ["The conductivity isn't settled, since the fitted force constants miss the cubic forces by 25.8%, where the limit is 25%. That is a failure of the fit, which in a magnet or a metal can come of the electrons changing their state as the atoms move.", "The solution itself came to 6.05 W/(m K), as a mean over directions. That and the figures below may be far off, and count as no values. The force constants were fitted to the forces in 70 randomly displaced supercells, with Born charges found by perturbation theory with PBEsol+U, on the crystal as relaxed in that, with a U of 2.4 eV on V.", "By direction, the solution came to 6.08 W/(m K) in the plane of a and b, and 5.98 along c.", "The forces are those of the antiferromagnetic state that was calculated, at 0 K. Its spins or orbitals then have less symmetry than the crystal, so the fit averages the force constants over their domains, and misses the harmonic forces by 2.0%. Heat that the spins carry is left out, and so is their scattering of phonons. That scattering would lower the lattice's part, above all where the spins are disordered. In our test at 300 K, MnF₂, MnO and MnTe, and NiO and Fe₂O₃ with a U, came out at 0.7 to 1.4 times their measured conductivities, but Cr₂O₃ at 3.4 times.", "The heat capacity is 2.95 MJ/(m³ K). In displacements as large as classical thermal motion's, the cubic forces are 15% of the harmonic ones. The strongest bonds set that figure, which says little of a loosely held atom. Over all the modes, most of which carry little heat, the phonons' widths are on average 2.6% of their frequencies. Four-phonon collisions make 4% of the scattering of those that carry the heat.", "Half of the heat is carried by phonons below 85 cm⁻¹, and nine tenths below 237, in a spectrum that reaches 697. Half is carried by free paths of over 23 nm, in modes that hold 0.87% of the heat capacity. Half is carried by phonons that are faster than 3.9 km/s, and half by those that live longer than 5.3 ps. These medians follow whichever modes still carry the heat, so more scattering can raise them.", "By frequency, in steps of 50 cm⁻¹ from zero, the shares of the heat are 18, 40, 21, 7, 5, 3 and 2%, with 4% above 350. By branch, counted from the lowest at each wavevector, the first 6 carry 20, 35, 26, 2, 2 and 3%, and the other 24 together 12%.", "These are the 8 modes with the largest shares of the heat on this mesh of 1,089 wavevectors, each with its number of equivalent wavevectors, its frequency, speed and lifetime, and their joint share: branch 3 at q = (1/11, 0, 0), ×6, 57 cm⁻¹, 8.3 km/s, 15 ps, 6.4%; branch 3 at q = (0, 0, 1/3), ×2, 62 cm⁻¹, 7.5 km/s, 25 ps, 4.1%; branch 2 at q = (1/11, 0, 0), ×6, 28 cm⁻¹, 4.2 km/s, 33 ps, 3.6%; branch 2 at q = (1/11, 0, 1/3), ×6, 46 cm⁻¹, 4.2 km/s, 30 ps, 3.5%; branch 1 at q = (1/11, 0, 0), ×6, 26 cm⁻¹, 4.0 km/s, 31 ps, 3.1%; branch 2 at q = (0, 1/11, 1/3), ×6, 46 cm⁻¹, 4.2 km/s, 22 ps, 2.5%; branch 3 at q = (1/11, 0, 1/3), ×6, 81 cm⁻¹, 7.4 km/s, 6.2 ps, 2.2%; branch 3 at q = (0, 1/11, 1/3), ×6, 78 cm⁻¹, 7.2 km/s, 6.0 ps, 2.0%. The modes nearest Γ also stand for the longer waves that the mesh misses, so their shares, and those of the lowest frequencies, depend on the mesh.", "It would be 4% higher without four-phonon scattering, the same with one isotope of each element, and the same by relaxation times, which treat every collision as resisting the flow. Tunnelling between modes gives 10% of it, or 0.61 W/(m K), which is left out of the shares of the heat above. Our own correction for the longest sound waves, which phono3py's mesh samples poorly, gives 12% of the conductivity. In grains of 100 nm, whose walls scatter every phonon, it is 4.55 W/(m K), or 75% as much. That includes 0.62 W/(m K) of tunnelling, which was calculated again with the walls' scattering added to the modes' widths. Of the heat in those grains, tunnelling aside, half is carried below 107 cm⁻¹ and nine tenths below 274, and the lowest three branches carry 75%. With tunnelling, the conductivity within such a grain is 4.65 W/(m K) along a, 4.65 along b and 4.34 along c. Tunnelling isn't calculated again for the mean values without four-phonon scattering and with one isotope of each element, but is held at 0.61 W/(m K).", "By the fitted force constants, the lowest optical mode at Γ is 193 cm⁻¹, moving the atoms mostly along c, with 44% of its kinetic energy on Ga, 37% on Sc (25% on Sc2 and 12% on Sc1) and 15% on V; and the lowest mode of the waves that double the cell, at q = (0, 0, 3/2), is 128 cm⁻¹, moving the atoms mostly perpendicular to c, with 45% of its kinetic energy on Ga, 31% on Sc (19% on Sc1 and 12% on Sc2) and 22% on O (17% on O1). A mode can be low because its atoms are heavy, so these shares needn't show which atom is held most loosely.", "A separate calculation of its harmonic spectrum, by frozen waves, found no imaginary mode at its own wavevectors."]}, "run_times": {"this_property": ["Drawing of randomly displaced supercells: 2 s on 4 vCPUs (Intel Xeon).", "r²SCAN+U single point, 74 runs (spin-polarised): from 53 s (60 atoms, 12 k-points) to 11 min (100 atoms, 8 k-points) on 16 vCPUs (Intel Xeon), summing to 3.6 h.", "PBEsol+U single point, 4 runs (20 atoms, spin-polarised): from 21 s (24 k-points, light settings) to 42 s (48 k-points) on 4 vCPUs (Intel Xeon), summing to 1.9 min.", "PBEsol+U single point (20 atoms, 192 k-points, spin-polarised): 48 s on 16 vCPUs (Intel Xeon).", "PBEsol+U search for the lowest filling of the orbitals, 2 runs (20 atoms, 12 k-points, spin-polarised, light settings): 17 to 65 s each on 4 vCPUs (Intel Xeon).", "PBEsol+U relaxation (20 atoms, 48 k-points, spin-polarised, 6 steps): 30 s on 16 vCPUs (Intel Xeon).", "PBEsol+U single point with band energies, 2 runs (20 atoms, 192 k-points, spin-polarised): 44 s (bands at 31 k-points) and 99 s (bands at 133 k-points) on 16 vCPUs (Intel Xeon).", "PBEsol+U DFPT permittivity and Born charges with their ground state (20 atoms, 72 k-points, further k-points of its own for the field's response, spin-polarised): 3.4 min on 16 vCPUs (Intel Xeon).", "phono3py and FourPhonon, phonon Boltzmann transport with three-phonon scattering and randomly sampled four-phonon processes, after a fit of force constants to given forces (10 atoms, 1,089 three-phonon q-points): 5.0 min on 16 vCPUs (AMD EPYC).", "Together these used 61 vCPU-hours."]}}